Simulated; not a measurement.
{"formula": "PbPtCl6", "space_group": "R-3m", "property": "band gap", "method": {"name": "HSE06, without phonons or spin–orbit coupling, but for the values that name the coupling", "program": "dft", "known_error": "We have no test on such crystals, and in our tests on nine compounds of Pd, Pt or Ir without moments, none an oxide, fluoride or chloride, HSE06 missed the measured gap by 0.3 eV on average, either way."}, "notes": ["If this gap lies between the filled and the empty d levels of Pt, excitations within that shell can absorb light far below it.", "HSE06's band edges were sought on its k-mesh, at points where the ground state's bands lie at or near their edges, and where its own levels pointed to a narrower gap. So a place that symmetry doesn't fix is usually taken from those bands, and is only rough.", "The change that spin–orbit coupling makes to the gap is from HSE06 made self-consistent with it.", "In our tests on five halides of Tl or Pb, HSE06's gap with the coupling was 0.4 to 1.0 eV narrower than the measured one.", "Coordinates of k are in the reciprocal axes of the conventional cell."], "structure": {"cell": {"a": 9.994, "c": 7.368}, "sites": [["Pb", "3a", 0, 0, 0], ["Pt", "3b", 0, 0, 0.5], ["Cl", "18h", 0.1084, 0.8916, 0.6858]], "relaxed_in": "r²SCAN+rVV10", "starting_structure": "a calculated one, made by putting other elements into a structure from the Materials Project or the Crystallography Open Database and relaxing it with the learned potential PET-OMat"}, "values": {"band_gap_eV": 2.56, "gap_type": "indirect", "valence_top_at": "near k = (0.33, 0.33, 0)", "conduction_bottom_at": "zone-boundary point k = (0, 1, 0.5)", "least_direct_gap_eV": 2.7, "least_direct_gap_at": "zone-boundary point k = (0, 1, 0.5)", "band_gap_with_spin_orbit_eV": 2.47, "least_direct_gap_with_spin_orbit_eV": 2.66}, "ground_state": {"method": "r²SCAN+rVV10", "program": "dft", "energy_above_hull_meV_per_atom": 70, "band_gap_eV": 1.63, "band_gap_with_spin_orbit_eV": 1.54, "magnetic_order": "none"}, "notes_on_the_results": {"notes": ["The remaining notes are on the crystal's structure and ground state.", "The crystal lies 70 meV per atom above another structure of this formula, one from Alexandria in space group C2/c."]}, "run_times": {"this_property": ["HSE06 single point with band energies, 2 runs (8 atoms): 15 s (3×3×3 k-mesh, bands at 2 k-points) and 19 s (54 k-points, bands at 3 k-points) on 16 vCPUs (Intel Xeon).", "HSE06+SOC single point with band energies (8 atoms, 3×3×3 k-mesh, bands at 2 k-points): 92 s on 16 vCPUs (Intel Xeon).", "Together these used 34 vCPU-minutes."]}}